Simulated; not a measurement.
{"formula": "BiB3O6", "space_group": "C2", "property": "the thermal expansion, the Grüneisen parameter, and the volume and bulk modulus when warm", "method": {"name": "quasi-harmonic phonons, starting from the crystal as relaxed in r²SCAN", "program": "The DFT code; the learned potential PET-OMAD; the learned potential PET-MAD; the learned potential PET-OMat", "settings": {"functional": "r2SCAN", "axes": false}, "run_in": "r²SCAN", "by_quantity": ["bulk modulus: r²SCAN, Reuss's bound at 300 K", "Grüneisen parameter: r²SCAN, quasi-harmonic to first order, at 300 K", "heat capacity: r²SCAN, quasi-harmonic to first order, at constant pressure, with the electrons' part, if any, at 300 K", "linear thermal expansion: r²SCAN, quasi-harmonic to first order, at 300 K; a mean over directions", "mean linear thermal expansion: r²SCAN, quasi-harmonic to first order; a mean over directions"], "in_general": "Phonons at a few wavevectors are calculated with the crystal pulled and pushed, after relaxing it in the chosen functional. Grüneisen's relation gives the expansion, at the volume of 0 K. Further anharmonicity and magnetic disorder are left out. For 50 simple crystals at 300 K, PBEsol and r²SCAN were typically 5–10% off measurement, and one time in ten a quarter off (Adachi, 2009; Corruccini and Gniewek, 1961; others). The DFT code gives the forces and stresses. Our own scripts take the compliance and the phonons by finite differences, and sum over the modes. Learned potentials, on structures that they relaxed, usually guide the choice of wavevectors and swelling.", "caveats": ["Learned potentials only chose its wavevectors and screened its stability.", "This first-order formula was chosen here over the full quasi-harmonic one because it matched measured expansions better, and this crystal may have been among those compared."]}, "structure": {"cell": {"a": 7.09, "b": 5.077, "c": 6.545, "beta": 105.25}, "sites": [["Bi", "2a", 0, 0, 0], ["B", "2b", 0, 0.7144, 0.5], ["B", "4c", 0.2485, 0.5585, 0.3052], ["O", "4c", 0.0927, 0.8894, 0.6829], ["O", "4c", 0.1477, 0.5486, 0.4519], ["O", "4c", 0.2084, 0.7034, 0.1227]], "relaxed_in": "r²SCAN", "starting_structure": "a measured one from the Crystallography Open Database"}, "values": {"mean_linear_thermal_expansion_at_300_K_by_r²SCAN_in_10⁻⁶/K": 9.2, "mean_linear_thermal_expansion_from_300_to_1000_K_by_r²SCAN_in_10⁻⁶/K": 10.7, "mean_Grüneisen_parameter_at_300_K_by_r²SCAN": 0.39, "thermal_pressure_coefficient_at_300_K_by_r²SCAN_in_MPa/K": 0.8, "Reuss_bulk_modulus_at_300_K_by_r²SCAN_in_GPa": "29.8 (and 27.5 at 0 K without vibrations)", "heat_capacity_at_constant_pressure_at_300_K_by_r²SCAN_in_J/(K·mol_of_atoms)": 14.2, "volume_at_300_K_with_vibrations_by_r²SCAN_in_Å³_per_atom": "11.55 (and 11.37 without them)", "mean_linear_thermal_expansion_at_300_K_in_the_full_quasi-harmonic_approximation_by_r²SCAN_in_10⁻⁶/K": 9.1, "share_of_the_positive_part_of_the_expansion_at_300_K_that_modes_with_a_negative_Grüneisen_parameter_cancel_by_r²SCAN_in_%": 4}, "notes_on_the_results": {"notes": ["Thermal expansion, quasi-harmonic to first order, in the DFT code with r²SCAN. The phonons are frozen waves at 7 special wavevectors, in supercells of up to 40 atoms, with the crystal pulled and pushed by up to 0.8%. As a check, a set that samples the zone more coarsely (2 special wavevectors, in supercells of up to 40 atoms) gives a mean coefficient of 9.2 × 10⁻⁶/K and a mean Grüneisen parameter of 0.39. Both sets were chosen by the learned potentials PET-OMAD and PET-MAD, which give 12.0 and 3.1 × 10⁻⁶/K for the mean coefficient, on structures that the potentials relaxed and DFT didn't.", "At 300 K the mean linear coefficient is 9.2 × 10⁻⁶/K. The mean coefficient is 6.0 at 100 K, 8.2 at 200 K, 9.9 at 400 K, 10.4 at 500 K, 11.1 at 700 K, 11.5 at 1000 K and 11.7 at 1300 K, and averages 10.7 from 300 to 1000 K. The modes and the stiffness are kept as at 0 K, so a real crystal's coefficient usually rises further when hot.", "At 300 K the coefficient is the mean Grüneisen parameter, 0.39, times the heat capacity, 2.05 J/(K cm³), over three times the bulk modulus, 28.9 GPa by Reuss's bound, all at the volume that zero-point motion gives at 0 K. The first two multiply to the thermal pressure coefficient, by which the pressure rises at fixed volume: 0.80 MPa/K. The full quasi-harmonic approximation, which lets the crystal soften as it swells and here, as a simplification, takes each frequency as a straight line in the strain, gives 9.1 × 10⁻⁶/K, and in insulators tends to overshoot.", "The lowest third of the modes, at 157 cm⁻¹ on average and with 62% of their kinetic energy on O, have a Grüneisen parameter of 0.61, and add 7.9 × 10⁻⁶/K to the mean coefficient. For the middle third (542 cm⁻¹, 71% on O) those are 0.10 and 0.8, and for the highest (1110 cm⁻¹, 52% on B) 0.19 and 0.4. In the coarser set of wavevectors the parameters differ from these by up to 0.01, and the frequencies by up to 1%. Modes with a negative Grüneisen parameter cancel 4% of what the rest adds. In the coarser set that share is 8%.", "Zero-point motion changes the static crystal's volume by +1.00%, and warming to 300 K by a further +0.57%, which makes 11.55 Å³ per atom. That takes the bulk modulus from the static crystal's 27.5 GPa to 29.8. The heat capacity at 300 K is 14.2 J/(K·mol of atoms) at constant volume, and 14.2 at constant pressure.", "The calculated modes' frequencies follow, in cm⁻¹ at the volume of 0 K, with each one's Grüneisen parameter under an even pressure in brackets. At q = (1/4, 1/4, 1/4), which stands for 12.5% of the zone: 34 (1.03), 59 (0.31), 87 (0.71), 118 (2.12), 150 (0.30), 166 (0.18), 189 (0.11), 194 (0.41), 215 (0.31), 273 (0.62), 323 (0.45), 373 (0.01), 405 (0.39), 465 (0.12), 550 (0.12), 621 (0.11), 654 (−0.22), 659 (−0.08), 672 (0.15), 706 (0.14), 736 (0.17), 860 (0.14), 935 (0.19), 970 (0.25), 1073 (0.19), 1130 (0.19), 1210 (0.26), 1267 (0.25), 1410 (0.11), 1485 (0.08). At q = (1/4, 1/4, −1/4), which stands for 12.5% of the zone: 37 (2.08), 66 (0.64), 94 (0.55), 115 (1.54), 161 (0.43), 165 (0.31), 182 (0.22), 200 (−0.02), 231 (0.54), 273 (0.60), 321 (0.50), 371 (−0.07), 405 (0.31), 452 (0.22), 559 (0.14), 617 (0.10), 651 (−0.22), 661 (−0.11), 674 (0.24), 706 (0.12), 744 (0.15), 844 (0.09), 936 (0.24), 967 (0.24), 1069 (0.19), 1141 (0.18), 1205 (0.26), 1251 (0.25), 1435 (0.10), 1488 (0.09). At q = (1/2, 0, 1/4), which stands for 12.5% of the zone: 68 (0.46), 84 (0.48), 89 (1.18), 104 (1.34), 143 (0.50), 171 (0.06), 184 (0.38), 211 (0.45), 241 (0.67), 275 (0.75), 352 (−0.14), 369 (0.26), 416 (0.30), 487 (0.13), 546 (0.11), 607 (0.20), 629 (0.11), 651 (−0.25), 679 (−0.05), 689 (0.06), 753 (0.11), 864 (0.26), 912 (0.17), 960 (0.25), 1079 (0.15), 1149 (0.21), 1204 (0.27), 1284 (0.27), 1401 (0.15), 1500 (0.11). At q = (1/2, 0, −1/4), which stands for 12.5% of the zone: 70 (0.51), 74 (−0.65), 105 (1.67), 107 (0.51), 135 (0.89), 177 (−0.20), 177 (0.19), 218 (0.50), 249 (0.72), 280 (0.68), 360 (−0.10), 367 (0.24), 431 (0.29), 466 (0.22), 545 (0.10), 606 (0.23), 624 (0.08), 653 (−0.24), 676 (−0.01), 684 (0.03), 771 (0.09), 845 (0.16), 911 (0.21), 956 (0.23), 1077 (0.16), 1155 (0.20), 1231 (0.28), 1242 (0.25), 1424 (0.15), 1502 (0.14). At q = (3/4, 1/4, 1/4), which stands for 12.5% of the zone: 66 (0.31), 86 (0.78), 98 (0.64), 111 (0.74), 130 (1.10), 177 (0.73), 199 (0.32), 214 (0.30), 246 (0.74), 285 (0.36), 361 (−0.06), 392 (0.28), 466 (0.14), 513 (0.10), 536 (0.12), 553 (0.10), 601 (0.23), 653 (−0.23), 665 (0.06), 679 (−0.15), 774 (0.16), 841 (0.13), 909 (0.25), 952 (0.24), 1084 (0.15), 1165 (0.21), 1208 (0.29), 1279 (0.24), 1412 (0.15), 1487 (0.10). At q = (3/4, 1/4, −1/4), which stands for 12.5% of the zone: 66 (0.19), 81 (0.90), 92 (0.32), 112 (1.51), 129 (0.49), 177 (0.47), 189 (0.40), 223 (0.39), 249 (0.72), 287 (0.31), 362 (0.03), 399 (0.24), 476 (0.17), 506 (0.10), 531 (0.15), 550 (0.09), 602 (0.20), 653 (−0.11), 661 (0.02), 675 (−0.21), 781 (0.15), 841 (0.13), 913 (0.23), 944 (0.24), 1085 (0.16), 1165 (0.21), 1224 (0.28), 1262 (0.24), 1416 (0.16), 1487 (0.11). At q = (0, 1/2, 1/4), which stands for 25.0% of the zone: 60 (0.23), 76 (1.15), 87 (0.52), 114 (1.17), 142 (0.69), 185 (0.46), 196 (0.40), 210 (0.27), 230 (0.77), 266 (0.47), 366 (0.20), 368 (−0.04), 421 (0.31), 475 (0.13), 551 (0.08), 600 (0.19), 620 (0.06), 654 (−0.20), 669 (−0.22), 695 (0.22), 771 (0.21), 831 (0.05), 939 (0.27), 944 (0.23), 1088 (0.17), 1144 (0.20), 1214 (0.28), 1271 (0.22), 1415 (0.11), 1474 (0.08). Here q is in the reciprocal axes of the conventional cell.", "In DFT the crystal is stable at the wavevectors that were calculated, near the volume that zero-point motion gives it. It is stable throughout the zone in the learned potentials PET-OMAD and PET-MAD, on structures that the potentials relaxed and DFT didn't. But in the learned potential PET-OMat, which relaxes the structure in place of DFT, the crystal doesn't keep its structure. None of the distortions that DFT tried, frozen in with nothing relaxed, lowers its energy noticeably. If it has a very soft mode after all, DFT's wavevectors miss what that adds. Left out are defects, melting and other changes of phase, and any anharmonicity beyond the modes' shift with strain."]}, "run_times": {"this_calculation": ["The learned potential PET-OMAD, relaxation, and quasi-harmonic phonons in supercells (10-atom unit cell): 98 s on 4 vCPUs (AMD EPYC).", "The learned potential PET-MAD, relaxation, and quasi-harmonic phonons in supercells (10-atom unit cell): 2.5 min on 4 vCPUs (AMD EPYC).", "The learned potential PET-OMat, relaxation (10 atoms): 15 s on 4 vCPUs (AMD EPYC).", "The learned potential PET-MAD, search for soft phonons and shears in small supercells, with nothing relaxed (10-atom unit cell, 6 irreducible q-points): 49 s on 4 vCPUs (AMD EPYC).", "The learned potential PET-OMat, search for soft phonons and shears in small supercells, with nothing relaxed (10-atom unit cell, 6 irreducible q-points): 38 s on 4 vCPUs (AMD EPYC).", "r²SCAN single point, 430 runs: from 6 s (20 atoms, 168 k-points) to 46 s (40 atoms, 24 k-points) on 16 vCPUs, summing to 1.8 h.", "r²SCAN single point, 38 runs (10 atoms, 196 k-points): 9 to 25 s each on 4 vCPUs, summing to 10 min.", "Together these used 30 vCPU-hours."]}}